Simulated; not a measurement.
{"formula": "TbSF", "space_group": "P4/nmm", "property": "lattice thermal conductivity", "of": {"temperature_K": 300}, "method": {"name": "the phonons' Boltzmann equation with three-phonon, four-phonon and isotope scattering, and wave-like tunnelling between branches, on forces from r²SCAN", "program": "Our DFT code, phono3py 4.13 and FourPhonon 1.3, with our own scripts for the force constants", "known_error": "In our test of r²SCAN near 300 K on 44 crystals that are bonded in three dimensions, it lay typically 13% above single crystals' measured values and 50% above polycrystals', and one in ten was off by a factor of 2."}, "notes": ["The conductivity is a mean over directions, for the perfect lattice as it is at 0 K, whether or not that survives to this temperature.", "The force constants were fitted to the forces in 108 randomly displaced supercells, with Born charges found by perturbation theory in our DFT code with r²SCAN.", "The strongest bonds set the cubic forces' share, which says little of a loosely held atom.", "The carriers' medians are weighted by the heat that each mode carries, and that of the free path needn't be the product of the other two. These medians follow whichever modes still carry the heat, so more scattering can raise them.", "Branches are counted from the lowest at each wavevector.", "The phonons' mesh has 2,025 wavevectors, and a listed mode's share of the heat is that of all its equivalent wavevectors together. The modes nearest Γ also stand for the longer waves that the mesh misses, so their shares, and those of the lowest frequencies, depend on the mesh.", "Tunnelling between branches is in the conductivity, and is left out of the shares of the heat and of the medians.", "The 4f levels of Tb, which scatter phonons and hold heat in a real crystal, are left out.", "Wavevectors q are in the reciprocal axes of the conventional cell.", "Our tests of these vibrations against measurement had no crystal with a partly filled 4f shell in the core.", "The remaining notes are on the crystal's structure and ground state.", "Tb is calculated as trivalent, with its 4f electrons held in the core, so their moment and levels are left out. Its PAW file is pslibrary's, regenerated with an added f projector that was set by agreement with VASP.", "Tb's filled 4f level can really lie above the anions' bands, and narrow the gap greatly.", "The gap in r²SCAN is typically 20 to 30% too narrow, by our tests."], "values": {"conductivity_W_per_m_K": 5.3, "conductivity_by_axis_W_per_m_K": {"a": 5.7, "b": 5.7, "c": 4.6}, "isotopically_pure_conductivity_W_per_m_K": 5.3, "conductivity_in_100_nm_grains_W_per_m_K": 3.8, "conductivity_by_axis_within_one_100_nm_grain_W_per_m_K": {"a": 4.1, "b": 4.1, "c": 3.1}, "frequency_below_which_heat_is_carried_in_100_nm_grains_cm-1": {"50%": 83, "90%": 245}, "percent_of_heat_by_the_lowest_three_branches_in_100_nm_grains": 62, "lattice_thermal_diffusivity_mm2_per_s": 2.3, "isochoric_heat_capacity_MJ_per_m3_K": 2.29, "heat_carriers": {"median_free_path_nm": 23, "median_speed_km_per_s": 2.8, "median_lifetime_ps": 8.0, "percent_of_heat_capacity_that_carries_half_the_heat": 1.2}, "frequency_below_which_heat_is_carried_cm-1": {"50%": 67, "90%": 210}, "percent_of_heat_by_frequency_cm-1": {"0 to 50": 38, "50 to 100": 36, "100 to 150": 13, "150 to 200": 2, "200 to 250": 5, "250 to 300": 4, "over 300": 3}, "percent_of_heat_by_branch": {"1": 22, "2": 22, "3": 29, "4": 7, "5": 7, "6": 2, "7 to 18": 12}, "modes_that_carry_the_most_heat": [{"branch": 3, "at": "q = (1/15, 0, 0)", "equivalent_wavevectors": 4, "frequency_cm-1": 31, "speed_km_per_s": 5.2, "lifetime_ps": 59, "percent_of_heat": 4.9}, {"branch": 3, "at": "q = (0, 0, 1/9)", "equivalent_wavevectors": 2, "frequency_cm-1": 27, "speed_km_per_s": 5.0, "lifetime_ps": 97, "percent_of_heat": 3.4}, {"branch": 3, "at": "q = (1/15, 0, 1/9)", "equivalent_wavevectors": 8, "frequency_cm-1": 42, "speed_km_per_s": 5.1, "lifetime_ps": 24, "percent_of_heat": 3.3}, {"branch": 1, "at": "q = (1/15, 0, 1/9)", "equivalent_wavevectors": 8, "frequency_cm-1": 22, "speed_km_per_s": 2.7, "lifetime_ps": 70, "percent_of_heat": 2.6}, {"branch": 3, "at": "q = (1/15, 1/15, 0)", "equivalent_wavevectors": 4, "frequency_cm-1": 45, "speed_km_per_s": 5.3, "lifetime_ps": 31, "percent_of_heat": 2.3}, {"branch": 2, "at": "q = (1/15, 0, 0)", "equivalent_wavevectors": 4, "frequency_cm-1": 20, "speed_km_per_s": 3.3, "lifetime_ps": 50, "percent_of_heat": 1.7}, {"branch": 3, "at": "q = (1/15, 1/15, 1/9)", "equivalent_wavevectors": 8, "frequency_cm-1": 53, "speed_km_per_s": 5.1, "lifetime_ps": 14, "percent_of_heat": 1.7}, {"branch": 1, "at": "q = (1/15, 0, 0)", "equivalent_wavevectors": 4, "frequency_cm-1": 17, "speed_km_per_s": 2.9, "lifetime_ps": 59, "percent_of_heat": 1.6}], "heat_capacity_weighted_anharmonic_linewidth_percent_of_frequency": 2.4, "cubic_forces_at_classical_thermal_displacements_percent_of_harmonic": 14, "four_phonon_percent_of_heat_carrying_phonons_scattering": 5, "tunnelling_percent_of_conductivity": 4}, "structure": {"origin_choice": 2, "cell": {"a": 3.791, "c": 6.813}, "sites": [["Tb", "2c", 0.25, 0.25, 0.2265], ["S", "2c", 0.25, 0.25, 0.6459], ["F", "2a", 0.75, 0.25, 0]], "relaxed_in": "r²SCAN", "starting_structure": "a measured one from the Crystallography Open Database"}, "ground_state": {"method": "r²SCAN", "program": "our DFT code", "energy_above_hull_meV_per_atom": 0, "magnetic_order_without_4f_moments": "none"}, "notes_on_the_results": {"notes": ["The conductivity would be 6% higher without four-phonon scattering, and 1% lower in the relaxation-time approximation.", "Our own correction for the longest sound waves, which phono3py's mesh samples poorly, gives 10% of the conductivity.", "The grains' walls are taken to scatter every phonon. The conductivity in grains includes 0.19 W/(m K) of tunnelling, which was calculated again with the walls' scattering added to the modes' widths. The values by axis within one grain include tunnelling.", "Tunnelling isn't calculated again for the mean values without four-phonon scattering and with one isotope of each element, but is held at 0.19 W/(m K).", "By the fitted force constants, the lowest optical mode at Γ is 89 cm⁻¹, moving the atoms mostly perpendicular to c, with 96% of its kinetic energy on Tb; and the lowest mode of the waves that double the cell, at Z, is 62 cm⁻¹, moving the atoms mostly perpendicular to c, with 87% of its kinetic energy on Tb. A mode can be low because its atoms are heavy, so these shares needn't show which atom is held most loosely.", "A separate calculation of its harmonic spectrum, by frozen waves, found no imaginary mode at its own wavevectors."]}, "run_times": {"this_property": ["Drawing of randomly displaced supercells: 1 s on 4 vCPUs (Intel Xeon).", "Our DFT code, r²SCAN single point, 104 runs: from 10 s (18 atoms, 18 k-points) to 27 s (30 atoms, 15 k-points) on 4 vCPUs (AMD EPYC), summing to 29 min.", "Our DFT code, r²SCAN single point, 8 runs: from 7 s (18 atoms, 60 k-points) to 11 s (30 atoms, 3×3×3 k-mesh) on 16 vCPUs (AMD EPYC), summing to 70 s.", "Our DFT code, r²SCAN DFPT permittivity and Born charges with their ground state (6 atoms, 150 k-points, 600-point k-mesh for the field's response in a reduced basis, 1,568-point k-mesh for the sum of the electric susceptibility): 73 s on 4 vCPUs (AMD EPYC).", "phono3py and FourPhonon, phonon Boltzmann transport with three-phonon scattering and randomly sampled four-phonon processes, after a fit of force constants to given forces (6 atoms, 2,025 three-phonon q-points): 4.8 min on 16 vCPUs (AMD EPYC).", "Together these used 3.6 vCPU-hours."]}}